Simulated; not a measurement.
{"formula": "Ca2Co12P7", "space_group": "P-6", "property": "surface energy and work function", "of": {"face": "(1 1 -2 0)", "terminations": ["Ca (out of Ca2P), with CoP at 0.84 Å beneath it as cut", "Co, with CaP (out of Ca2P) at 0.18 Å and Co at 0.31 Å beneath it as cut"]}, "method": {"name": "r²SCAN on a slab", "program": "dft"}, "notes": ["The cut isn't flat, but goes round some atoms.", "The slab's two sides differ, so its energy and stress are their means, and any pair of numbers is in the order of the terminations.", "The slab is bare and stoichiometric. A learned potential (PET-OMat) chose its cut and starting positions, from which r²SCAN relaxed it, with its middle held.", "The remaining notes are on the crystal's structure and ground state.", "r²SCAN can give a metal moments that are too large, or that the real one lacks, and can choose the wrong order."], "caution": "Some of these results are doubtful; see the notes after them.", "values": {"mean_surface_energy_J_per_m2": null, "work_function_eV": null}, "structure": {"cell": {"a": 8.929, "c": 3.592}, "sites": [["Ca", "1a", 0, 0, 0], ["Ca", "1d", "1/3", "2/3", 0.5], ["Co", "3j", 0.093, 0.391, 0], ["Co", "3j", 0.3938, 0.2166, 0], ["Co", "3k", 0.0505, 0.7647, 0.5], ["Co", "3k", 0.5476, 0.1246, 0.5], ["P", "1e", "2/3", "1/3", 0], ["P", "3j", 0.0794, 0.6347, 0], ["P", "3k", 0.264, 0.0428, 0.5]], "relaxed_in": "r²SCAN", "starting_structure": "a measured one from the Crystallography Open Database", "slab": {"atoms": 63, "thickness_A": 13.4, "surface_cell": {"a": 3.59, "b": 15.47, "gamma": 90.0}}}, "ground_state": {"method": "r²SCAN", "program": "dft", "energy_above_hull_meV_per_atom": 0, "magnetic_order": "ferromagnetic"}, "notes_on_the_results": {"notes": ["The slab, or the cell that it's set against, may not have kept the crystal's state of spins and orbitals. So its figures are unreliable, and none is given as a value.", "The cut breaks 19.8 Co–Co (2.55 to 2.81 Å), 18.0 Co–P (2.12 to 2.58 Å) and 7.2 Ca–P (2.79 to 2.83 Å) bonds per nm², for the two new faces together."], "on_the_method": {"known_error": "None applies, since it gives no value."}}, "run_times": {"this_property": ["The learned potential PET-OMat, first guess at the structure, which DFT may not use (21 atoms): 8 s on 4 vCPUs (Intel Xeon).", "The learned potential PET-OMat, screening and relaxations of candidate slabs, 5 runs: from 43 s to 3.8 min (both of those: at most 96 atoms, 1 face) on 16 vCPUs (AMD EPYC), summing to 12 min.", "r²SCAN relaxation in a fixed cell, 4 runs (spin-polarised, cell with vacuum): from 4.3 min (63 atoms, 25 k-points, 7 steps) to 8.3 min (63 atoms, 33 k-points, 7 steps) on 16 vCPUs (AMD EPYC), summing to 25 min.", "r²SCAN single point, 4 runs (spin-polarised, cell with vacuum): from 2.6 min (63 atoms, 49 k-points) to 7.7 min (63 atoms, 64 k-points) on 16 vCPUs (AMD EPYC), summing to 22 min.", "r²SCAN single point, 3 runs (21 atoms, spin-polarised): from 94 s (931 k-points) to 4.5 min (1,008 k-points) on 16 vCPUs, summing to 8.4 min.", "Together these used 18 vCPU-hours.", "These runs were for 4 cuts of its faces together."]}}